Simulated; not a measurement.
{"formula": "Bi3In5S12", "space_group": "C2/m", "property": "point defect", "of": {"defect": "interstitial S"}, "method": {"name": "HSE06 supercell at one k-point, with the atoms held where r²SCAN left them after a search in PBEsol, and corrected for its size", "program": "VASP 6.6.1, with our DFT code for the band gap and the permittivities, and pydefect 0.10.1 for the correction"}, "notes": ["Charges from +6 to −2 were calculated, in a supercell of 120 atoms whose images lie 11.7 Å apart. There, at one mean-value k-point, away from Γ, VASP relaxed 33 defect structures with PBEsol, and then, with r²SCAN, the best at each charge that the defect held. A relaxation stops, often at its first step in the second functional, once it is predicted to gain under 4 meV more in the first or 8 meV in the second, and that gain is counted. One that runs out of steps may have up to 50 meV left. The size correction (after Kumagai and Oba) uses a static permittivity of 28 to 63 by axis.", "Each charge's spin was chosen at a k-point that splits degenerate levels, and in PBEsol unless another came close there, so a higher one may be the true one. Only its likeliest places were calculated, so a lower one may have been missed. Only the nearest neighbours are listed, so longer bonds may be left out.", "The remaining notes are on the crystal's structure and ground state.", "With spin–orbit coupling a gap in r²SCAN is usually too narrow, so it needn't be nearer the real one than the gap without."], "caution": "Some of these results are doubtful; see the notes after them.", "values": {"host_band_gap_eV": 2.09, "stable_charges": null, "transition_levels": [{"charges": "+5/+4", "above_valence_band_eV": null, "below_conduction_band_eV": null}, {"charges": "+4/+2", "above_valence_band_eV": null, "below_conduction_band_eV": null}, {"charges": "+2/0", "above_valence_band_eV": null, "below_conduction_band_eV": null}, {"charges": "0/-2", "above_valence_band_eV": null, "below_conduction_band_eV": null}]}, "structure": {"cell": {"a": 33.42, "b": 3.893, "c": 14.465, "beta": 90.37}, "sites": [["Bi", "4i", 0.1344, 0, 0.4855], ["Bi", "4i", 0.3228, 0, 0.7698], ["Bi", "4i", 0.447, 0, 0.2903], ["In", "2a", 0, 0, 0], ["In", "2c", 0, 0, 0.5], ["In", "4i", 0.0699, 0, 0.22], ["In", "4i", 0.2179, 0, 0.9161], ["In", "4i", 0.3264, 0, 0.2799], ["In", "4i", 0.4022, 0, 0.0058], ["S", "4i", 0.0057, 0, 0.3186], ["S", "4i", 0.0621, 0, 0.9013], ["S", "4i", 0.1144, 0, 0.6816], ["S", "4i", 0.1251, 0, 0.1028], ["S", "4i", 0.1931, 0, 0.3483], ["S", "4i", 0.2217, 0, 0.7372], ["S", "4i", 0.2277, 0, 0.0902], ["S", "4i", 0.3185, 0, 0.459], ["S", "4i", 0.3376, 0, 0.1016], ["S", "4i", 0.397, 0, 0.6897], ["S", "4i", 0.4473, 0, 0.473], ["S", "4i", 0.4661, 0, 0.8947]], "relaxed_in": "r²SCAN", "starting_structure": "a calculated one from the Materials Project"}, "ground_state": {"method": "r²SCAN", "program": "our DFT code", "energy_above_hull_meV_per_atom": 10, "magnetic_order": "none"}, "notes_on_the_results": {"notes": ["VASP then ran HSE06 on nine of the defect's structures and on the perfect cell, with the atoms held. Those are the states that were stable in r²SCAN or might become so, and the hybrid hasn't tested any other charge. The valence-band top is the perfect cell's highest level, moved by r²SCAN's step from its k-point to the true top, and the gap of 2.1 eV is HSE06's by our DFT code. These values leave out spin–orbit coupling, which narrows the ground state's gap by 0.12 eV.", "As the Fermi level rises through the gap, the defect's charge seems to go from +5 to +4, then +2, then 0, then −2. (+5/+4) isn't settled, and came out 0.54 eV above the valence-band top and 1.55 eV below the conduction-band bottom. (+4/+2) isn't settled, and came out 0.68 eV above the valence-band top and 1.41 eV below the conduction-band bottom. It takes more than one electron at once (negative U), and there the charge +3 lies 0.13 eV higher. (+2/0) isn't settled, and came out 1.39 eV above the valence-band top and 0.70 eV below the conduction-band bottom. It takes more than one electron at once (negative U), and there the charge +1 lies 0.52 eV higher. (0/−2) isn't settled: at a charge of −1, its hole might trap itself in so polar a crystal, and no distortion that would trap it was calculated. Whatever that state's energy, the charges 0 and −2 cross 1.99 eV above the valence-band top and 0.11 eV below the conduction-band bottom. The charge of 0 may not be stable at all, since the state at a charge of −1 may lie lower.", "Counting from the valence-band top, the study from r²SCAN's energies, in the same gap, has (+6/+5) at 0.10 eV; (+5/+4) at 0.55 eV; (+4/+2) at 0.67 eV; (+2/0) at 1.31 eV; (0/−2) unsettled at 2.07 eV. Not all of that study's levels are settled.", "At a charge of −2, it has 2 In at 2.43 to 2.61 Å and 1 Bi at 2.61 Å, and one S atom has moved 1.3 Å away from it. At a charge of 0, it has 1 S at 1.93 Å. At a charge of +2, it has 2 S at 2.03 to 2.10 Å. At a charge of +4, it has 2 S at 2.03 to 2.09 Å, and one S atom has moved 1.5 Å off its site. At a charge of +5, with one unpaired electron and 73% of the atoms' spin on four S, it has 2 S at 1.98 to 2.15 Å, and one S atom has moved 1.9 Å off its site.", "At a charge of +5 the correction for the cell's size is 0.9 eV. It takes the charge as a point, and hasn't been tested here at so high a charge, so what rests on that state is less sure than usual.", "The remaining notes are on the crystal's structure and ground state.", "The crystal's relaxation began in space group P1 with 40 atoms in the primitive cell, and ended within 0.03 Å of the higher symmetry of space group C2/m.", "The ground state's band edges weren't searched for again with spin–orbit coupling, so its gap with that may be too wide.", "Spin–orbit coupling narrows the gap in r²SCAN little, if at all. In our tests on such compounds of Pb, Bi or Po, that gap was typically 20 to 30% narrower than HSE06's, which may itself be too wide."], "on_the_method": {"known_error": "This sort of defect wasn't checked systematically, but donors' levels deeper than 0.1 eV were 0.3 eV from measured ones on average, and anion vacancies' 0.5 eV."}}, "run_times": {"this_property": ["Our DFT code, r²SCAN single point, 2 runs (40 atoms): 12 s (10 k-points) and 76 s (48 k-points) on 16 vCPUs (Intel Xeon).", "Our DFT code, HSE06 single point with band energies (40 atoms, 6 k-points, bands at 4 k-points): 5.5 min on 32 vCPUs (Intel Xeon).", "Our DFT code, r²SCAN single point with band energies (40 atoms, 20 k-points, bands at 4 k-points): 17 s on 16 vCPUs (AMD EPYC).", "Our DFT code, r²SCAN DFPT Γ-point phonons, permittivity and Born charges with their ground state (40 atoms, 20 k-points, further k-points of its own for the field's response): 21 min on 16 vCPUs (Intel Xeon).", "Our DFT code, r²SCAN DFPT Γ-point phonons with their ground state (40 atoms, 64 k-points): 74 min on 16 vCPUs (Intel Xeon).", "pydefect, finite-size charge corrections, 46 runs: 2 to 4 s each on 4 vCPUs, summing to 2.2 min.", "Its runs, timed or not, include those on the perfect crystal, and the semilocal search for the defect's structures."]}}